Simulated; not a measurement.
{"material": "amorphous La₀.₈Y₀.₂O₁.₂₉N₀.₁₄ on GaN", "family": "amorphous insulators on GaN and silicon carbide", "design": {"channel": "GaN", "host": "La", "guest": "Y", "share": 0.2, "nitrogen": 0.1}, "what": "one periodic stack of amorphous La₀.₈Y₀.₂O₁.₂₉N₀.₁₄ and GaN(0001), with two interfaces", "formula": "Ga120La32Y8H18N126O60", "method": "Quenched from the melt with the learned potential PET-MAD, and partly relaxed in r²SCAN with the channel's inner planes held. The barriers use this stack's line-up, HSE06 edges for the channel, and dielectric-dependent PBE0 edges for the vibrating glass. The channel is two mirrored halves, whose backs are capped with hydrogen and face each other across a gap.", "check_against_measurements": {"summary": "Barriers for holes were compared with 18 photoemission values from three groups, mostly of simple oxides on GaN. A change of insulator within one group's values was 0.63 eV off, against 1.03 eV for predicting no change, but among the metal oxides alone it was hardly better than predicting no change. Barriers for electrons failed the same check (1.6 eV off, no better than no change), and oxynitrides, the interface's own dipole and the other properties are unchecked.", "properties": {"barrier for holes": {"bar": "missed, with an error in a change of 0.63 eV, where 0.5 was allowed and predicting no change gives 1.03", "least_change_taken_as_resolved": "0.65 eV"}}, "failed": {"barrier for electrons": "an error in a change of 1.63 eV, against a bar of 0.50 and 1.60 for predicting no change"}}, "known_limit": "Against 12 measured cases on GaN and SiC, ten of this method's conduction edges were within about 0.8 eV, as often high as low. MgO's was about 3 eV too low, and that of an oxide of Al and Ti 1.5 eV too high. So a change in the barrier for electrons between insulators was no better than predicting none.", "caveats": ["By our own rule, a cell is partly crystallised if its cations' strongest Bragg peak is over half a perfect crystal's. Glassy ones have 0.15 to 0.4 of it, and some lie between.", "The hybrid's gaps of these glasses can miss those of real films by about 2 eV either way. Silica's is 9.9 eV against a measured 8.9 (Afanas'ev and Stesmans, 2000), and MgO's barriers on GaN are 2.3 eV for holes and 0.1 for electrons, against a measured 1.2 and 2.8 (Supardan and colleagues, 2019)."], "against_photoemission": "This very pair wasn't compared. In the check's La₂O₃ on GaN, the barrier for holes is 0.97 eV below one group's measured value. Nitrogen moves the valence edge, and this design may miss by another amount.", "quench_ps": 13.8, "partly_crystallised": false, "strongest_bragg_peak_of_the_cations": 0.352, "barriers_ev": {"electrons": 1.282, "holes": -0.603}, "r2scan_gap_at_one_k_point_ev": 1.173, "largest_force_left_ev_angstrom": 0.241, "structure_from_learned_potential": {"lattice_angstrom": [[9.567, 5.524, 0.0], [-9.567, 5.524, 0.0], [0.0, 0.0, 49.181]], "sites_fractional": [["Ga", 0.0052, 0.5008, 0.5719], ["Ga", 0.1737, 0.8339, 0.5712], ["Ga", 0.0025, 0.0254, 0.5685], ["Ga", 0.1493, 0.3136, 0.5653], ["Ga", 0.3357, 0.6658, 0.5726], ["Ga", 0.3257, 0.1573, 0.57], ["Ga", 0.4853, 0.4842, 0.5706], ["Ga", 0.6705, 0.8427, 0.5712], ["Ga", 0.5032, 0.0032, 0.5706], ["Ga", 0.6761, 0.3327, 0.5711], ["Ga", 0.8377, 0.672, 0.5722], ["Ga", 0.8587, 0.1724, 0.5671], ["N", 0.1702, 0.6674, 0.5584], ["N", 0.3365, 0.9985, 0.557], ["N", 0.1741, 0.1659, 0.553], ["N", 0.3235, 0.4926, 0.5582], ["N", 0.4992, 0.8322, 0.5585], ["N", 0.5018, 0.3256, 0.5588], ["N", 0.6607, 0.6626, 0.5609], ["N", 0.8299, 0.9956, 0.5542], ["N", 0.6789, 0.1665, 0.5584], ["N", 0.8387, 0.506, 0.5588], ["N", 0.0043, 0.8449, 0.5603], ["N", 0.0024, 0.3445, 0.5534], ["Ga", 0.1671, 0.6662, 0.5183], ["Ga", 0.3335, 0.9996, 0.5175], ["Ga", 0.1679, 0.166, 0.515], ["Ga", 0.3322, 0.5001, 0.5177], ["Ga", 0.4997, 0.8331, 0.5183], ["Ga", 0.5001, 0.3318, 0.5182], ["Ga", 0.6662, 0.6664, 0.5188], ["Ga", 0.8324, 0.9988, 0.5158], ["Ga", 0.668, 0.1664, 0.518], ["Ga", 0.8346, 0.5008, 0.5184], ["Ga", 0.0011, 0.8352, 0.5187], ["Ga", 0.9997, 0.3354, 0.5153], ["N", 0.0, 0.5, 0.5047], ["N", 0.1667, 0.8333, 0.5047], ["N", 0.0, 0.0, 0.5047], ["N", 0.1667, 0.3333, 0.5047], ["N", 0.3333, 0.6667, 0.5047], ["N", 0.3333, 0.1667, 0.5047], ["N", 0.5, 0.5, 0.5047], ["N", 0.6667, 0.8333, 0.5047], ["N", 0.5, 0.0, 0.5047], ["N", 0.6667, 0.3333, 0.5047], ["N", 0.8333, 0.6667, 0.5047], ["N", 0.8333, 0.1667, 0.5047], ["Ga", 0.0, 0.5, 0.4649], ["Ga", 0.1667, 0.8333, 0.4649], ["Ga", 0.0, 0.0, 0.4649], ["Ga", 0.1667, 0.3333, 0.4649], ["Ga", 0.3333, 0.6667, 0.4649], ["Ga", 0.3333, 0.1667, 0.4649], ["Ga", 0.5, 0.5, 0.4649], ["Ga", 0.6667, 0.8333, 0.4649], ["Ga", 0.5, 0.0, 0.4649], ["Ga", 0.6667, 0.3333, 0.4649], ["Ga", 0.8333, 0.6667, 0.4649], ["Ga", 0.8333, 0.1667, 0.4649], ["N", 0.1667, 0.6667, 0.4519], ["N", 0.3333, 1.0, 0.4519], ["N", 0.1667, 0.1667, 0.4519], ["N", 0.3333, 0.5, 0.4519], ["N", 0.5, 0.8333, 0.4519], ["N", 0.5, 0.3333, 0.4519], ["N", 0.6667, 0.6667, 0.4519], ["N", 0.8333, 1.0, 0.4519], ["N", 0.6667, 0.1667, 0.4519], ["N", 0.8333, 0.5, 0.4519], ["N", 0.0, 0.8333, 0.4519], ["N", 1.0, 0.3333, 0.4519], ["Ga", 0.1667, 0.6667, 0.4121], ["Ga", 0.3333, 1.0, 0.4121], ["Ga", 0.1667, 0.1667, 0.4121], ["Ga", 0.3333, 0.5, 0.4121], ["Ga", 0.5, 0.8333, 0.4121], ["Ga", 0.5, 0.3333, 0.4121], ["Ga", 0.6667, 0.6667, 0.4121], ["Ga", 0.8333, 1.0, 0.4121], ["Ga", 0.6667, 0.1667, 0.4121], ["Ga", 0.8333, 0.5, 0.4121], ["Ga", 0.0, 0.8333, 0.4121], ["Ga", 1.0, 0.3333, 0.4121], ["N", 0.0, 0.5, 0.3991], ["N", 0.1667, 0.8333, 0.3991], ["N", 0.0, 0.0, 0.3991], ["N", 0.1667, 0.3333, 0.3991], ["N", 0.3333, 0.6667, 0.3991], ["N", 0.3333, 0.1667, 0.3991], ["N", 0.5, 0.5, 0.3991], ["N", 0.6667, 0.8333, 0.3991], ["N", 0.5, 0.0, 0.3991], ["N", 0.6667, 0.3333, 0.3991], ["N", 0.8333, 0.6667, 0.3991], ["N", 0.8333, 0.1667, 0.3991], ["Ga", 0.0, 0.5, 0.3593], ["Ga", 0.1667, 0.8333, 0.3593], ["Ga", 0.0, 0.0, 0.3593], ["Ga", 0.1667, 0.3333, 0.3593], ["Ga", 0.3333, 0.6667, 0.3593], ["Ga", 0.3333, 0.1667, 0.3593], ["Ga", 0.5, 0.5, 0.3593], ["Ga", 0.6667, 0.8333, 0.3593], ["Ga", 0.5, 0.0, 0.3593], ["Ga", 0.6667, 0.3333, 0.3593], ["Ga", 0.8333, 0.6667, 0.3593], ["Ga", 0.8333, 0.1667, 0.3593], ["N", 0.1667, 0.6667, 0.3462], ["N", 0.3333, 1.0, 0.3462], ["N", 0.1667, 0.1667, 0.3462], ["N", 0.3333, 0.5, 0.3462], ["N", 0.5, 0.8333, 0.3462], ["N", 0.5, 0.3333, 0.3462], ["N", 0.6667, 0.6667, 0.3462], ["N", 0.8333, 1.0, 0.3462], ["N", 0.6667, 0.1667, 0.3462], ["N", 0.8333, 0.5, 0.3462], ["N", 0.0, 0.8333, 0.3462], ["N", 1.0, 0.3333, 0.3462], ["H", 0.3333, 1.0, 0.3255], ["H", 0.1667, 0.1667, 0.3255], ["H", 0.3333, 0.5, 0.3255], ["H", 0.5, 0.8333, 0.3255], ["H", 0.6667, 0.6667, 0.3255], ["H", 0.6667, 0.1667, 0.3255], ["H", 0.8333, 0.5, 0.3255], ["H", 0.0, 0.8333, 0.3255], ["H", 1.0, 0.3333, 0.3255], ["Ga", 0.0005, 0.4993, 0.0071], ["Ga", 0.1699, 0.8376, 0.9996], ["Ga", 0.9923, 0.9926, 0.9976], ["Ga", 0.1715, 0.331, 0.999], ["Ga", 0.3285, 0.6616, 0.9998], ["Ga", 0.3341, 0.1648, 0.0067], ["Ga", 0.5039, 0.5078, 0.9984], ["Ga", 0.6635, 0.834, 0.0081], ["Ga", 0.5109, 0.9938, 0.9964], ["Ga", 0.664, 0.3303, 0.9995], ["Ga", 0.8395, 0.6672, 0.9986], ["Ga", 0.8351, 0.1702, 0.9983], ["N", 0.1658, 0.6692, 0.0135], ["N", 0.3434, 0.0008, 0.0123], ["N", 0.1618, 0.1587, 0.0125], ["N", 0.3347, 0.4982, 0.0129], ["N", 0.4926, 0.8255, 0.0147], ["N", 0.4995, 0.3377, 0.0125], ["N", 0.673, 0.6687, 0.0131], ["N", 0.8333, 0.0032, 0.0131], ["N", 0.6678, 0.166, 0.0125], ["N", 0.8312, 0.4972, 0.0132], ["N", 0.0016, 0.8342, 0.0127], ["N", 0.0052, 0.3333, 0.0129], ["Ga", 0.1682, 0.6686, 0.0536], ["Ga", 0.3352, 0.9985, 0.0529], ["Ga", 0.1644, 0.1654, 0.0531], ["Ga", 0.3338, 0.4999, 0.0525], ["Ga", 0.4973, 0.8328, 0.054], ["Ga", 0.5015, 0.3356, 0.0532], ["Ga", 0.6675, 0.6651, 0.0535], ["Ga", 0.8355, 0.0025, 0.0534], ["Ga", 0.6664, 0.1659, 0.0521], ["Ga", 0.8316, 0.4998, 0.0535], ["Ga", 0.0002, 0.8337, 0.0523], ["Ga", 0.0006, 0.3316, 0.0533], ["N", 0.0, 0.5, 0.0658], ["N", 0.1667, 0.8333, 0.0658], ["N", 0.0, 0.0, 0.0658], ["N", 0.1667, 0.3333, 0.0658], ["N", 0.3333, 0.6667, 0.0658], ["N", 0.3333, 0.1667, 0.0658], ["N", 0.5, 0.5, 0.0658], ["N", 0.6667, 0.8333, 0.0658], ["N", 0.5, 0.0, 0.0658], ["N", 0.6667, 0.3333, 0.0658], ["N", 0.8333, 0.6667, 0.0658], ["N", 0.8333, 0.1667, 0.0658], ["Ga", 0.0, 0.5, 0.1056], ["Ga", 0.1667, 0.8333, 0.1056], ["Ga", 0.0, 0.0, 0.1056], ["Ga", 0.1667, 0.3333, 0.1056], ["Ga", 0.3333, 0.6667, 0.1056], ["Ga", 0.3333, 0.1667, 0.1056], ["Ga", 0.5, 0.5, 0.1056], ["Ga", 0.6667, 0.8333, 0.1056], ["Ga", 0.5, 0.0, 0.1056], ["Ga", 0.6667, 0.3333, 0.1056], ["Ga", 0.8333, 0.6667, 0.1056], ["Ga", 0.8333, 0.1667, 0.1056], ["N", 0.1667, 0.6667, 0.1186], ["N", 0.3333, 1.0, 0.1186], ["N", 0.1667, 0.1667, 0.1186], ["N", 0.3333, 0.5, 0.1186], ["N", 0.5, 0.8333, 0.1186], ["N", 0.5, 0.3333, 0.1186], ["N", 0.6667, 0.6667, 0.1186], ["N", 0.8333, 1.0, 0.1186], ["N", 0.6667, 0.1667, 0.1186], ["N", 0.8333, 0.5, 0.1186], ["N", 0.0, 0.8333, 0.1186], ["N", 1.0, 0.3333, 0.1186], ["Ga", 0.1667, 0.6667, 0.1584], ["Ga", 0.3333, 1.0, 0.1584], ["Ga", 0.1667, 0.1667, 0.1584], ["Ga", 0.3333, 0.5, 0.1584], ["Ga", 0.5, 0.8333, 0.1584], ["Ga", 0.5, 0.3333, 0.1584], ["Ga", 0.6667, 0.6667, 0.1584], ["Ga", 0.8333, 1.0, 0.1584], ["Ga", 0.6667, 0.1667, 0.1584], ["Ga", 0.8333, 0.5, 0.1584], ["Ga", 0.0, 0.8333, 0.1584], ["Ga", 1.0, 0.3333, 0.1584], ["N", 0.0, 0.5, 0.1714], ["N", 0.1667, 0.8333, 0.1714], ["N", 0.0, 0.0, 0.1714], ["N", 0.1667, 0.3333, 0.1714], ["N", 0.3333, 0.6667, 0.1714], ["N", 0.3333, 0.1667, 0.1714], ["N", 0.5, 0.5, 0.1714], ["N", 0.6667, 0.8333, 0.1714], ["N", 0.5, 0.0, 0.1714], ["N", 0.6667, 0.3333, 0.1714], ["N", 0.8333, 0.6667, 0.1714], ["N", 0.8333, 0.1667, 0.1714], ["Ga", 0.0, 0.5, 0.2112], ["Ga", 0.1667, 0.8333, 0.2112], ["Ga", 0.0, 0.0, 0.2112], ["Ga", 0.1667, 0.3333, 0.2112], ["Ga", 0.3333, 0.6667, 0.2112], ["Ga", 0.3333, 0.1667, 0.2112], ["Ga", 0.5, 0.5, 0.2112], ["Ga", 0.6667, 0.8333, 0.2112], ["Ga", 0.5, 0.0, 0.2112], ["Ga", 0.6667, 0.3333, 0.2112], ["Ga", 0.8333, 0.6667, 0.2112], ["Ga", 0.8333, 0.1667, 0.2112], ["N", 0.1667, 0.6667, 0.2242], ["N", 0.3333, 1.0, 0.2242], ["N", 0.1667, 0.1667, 0.2242], ["N", 0.3333, 0.5, 0.2242], ["N", 0.5, 0.8333, 0.2242], ["N", 0.5, 0.3333, 0.2242], ["N", 0.6667, 0.6667, 0.2242], ["N", 0.8333, 1.0, 0.2242], ["N", 0.6667, 0.1667, 0.2242], ["N", 0.8333, 0.5, 0.2242], ["N", 0.0, 0.8333, 0.2242], ["N", 1.0, 0.3333, 0.2242], ["H", 0.3333, 1.0, 0.245], ["H", 0.1667, 0.1667, 0.245], ["H", 0.3333, 0.5, 0.245], ["H", 0.5, 0.8333, 0.245], ["H", 0.6667, 0.6667, 0.245], ["H", 0.6667, 0.1667, 0.245], ["H", 0.8333, 0.5, 0.245], ["H", 0.0, 0.8333, 0.245], ["H", 1.0, 0.3333, 0.245], ["O", 0.8595, 0.1943, 0.9617], ["Y", 0.909, 0.7051, 0.8064], ["La", 0.9791, 0.2541, 0.8131], ["O", 0.1074, 0.9332, 0.6658], ["O", 0.2794, 0.3433, 0.7161], ["O", 0.7759, 0.057, 0.9093], ["La", 0.0323, 0.4188, 0.6878], ["O", 0.4543, 0.431, 0.8973], ["La", 0.9657, 0.5091, 0.8723], ["O", 0.7574, 0.8663, 0.7623], ["O", 0.8184, 0.2978, 0.6591], ["O", 0.1291, 0.4853, 0.848], ["O", 0.2363, 0.3299, 0.8155], ["La", 0.7388, 0.1191, 0.6253], ["O", 0.558, 0.0739, 0.8548], ["O", 0.9126, 0.6962, 0.76], ["O", 0.7029, 0.885, 0.6083], ["Y", 0.8495, 0.4998, 0.6363], ["N", 0.6434, 0.4936, 0.6516], ["O", 0.531, 0.5542, 0.9619], ["O", 0.1904, 0.3138, 0.9627], ["O", 0.6309, 0.4337, 0.7263], ["O", 0.5004, 0.302, 0.8337], ["La", 0.0598, 0.9292, 0.6234], ["La", 0.0167, 0.8307, 0.931], ["N", 0.7438, 0.0849, 0.7984], ["O", 0.1276, 0.5931, 0.7234], ["N", 0.4308, 0.607, 0.7785], ["O", 0.4458, 0.0438, 0.9071], ["O", 0.8521, 0.299, 0.721], ["La", 0.363, 0.843, 0.6383], ["O", 0.7183, 0.363, 0.9006], ["Y", 0.6337, 0.2001, 0.8152], ["La", 0.6771, 0.5095, 0.9321], ["Y", 0.2723, 0.5909, 0.8132], ["O", 0.9467, 0.9678, 0.9609], ["O", 0.7089, 0.3388, 0.7776], ["Y", 0.1845, 0.4188, 0.6198], ["O", 0.6913, 0.3213, 0.6086], ["La", 0.324, 0.8833, 0.8631], ["Y", 0.9958, 0.9486, 0.757], ["O", 0.6476, 0.3301, 0.9628], ["O", 0.0157, 0.4687, 0.6087], ["O", 0.4883, 0.7358, 0.9122], ["La", 0.109, 0.7771, 0.7002], ["La", 0.2263, 0.3567, 0.8656], ["La", 0.6217, 0.846, 0.8072], ["La", 0.4951, 0.237, 0.8791], ["O", 0.1814, 0.8299, 0.6092], ["Y", 0.4848, 0.4659, 0.8105], ["O", 0.3434, 0.6504, 0.6111], ["O", 0.4395, 0.4488, 0.6079], ["O", 0.8478, 0.6846, 0.6106], ["La", 0.5902, 0.6768, 0.8771], ["O", 0.9509, 0.0452, 0.7193], ["N", 0.5539, 0.957, 0.9611], ["O", 0.9938, 0.1471, 0.8552], ["O", 0.4249, 0.5641, 0.8424], ["La", 0.34, 0.8335, 0.9342], ["O", 0.0316, 0.9252, 0.8029], ["O", 0.5062, 0.0223, 0.6079], ["O", 0.7302, 0.8828, 0.8518], ["O", 0.3197, 0.8082, 0.6853], ["O", 0.5702, 0.0184, 0.7279], ["La", 0.333, 0.502, 0.9344], ["O", 0.2956, 0.6428, 0.9634], ["La", 0.151, 0.128, 0.6961], ["O", 0.1868, 0.8617, 0.963], ["O", 0.6956, 0.6494, 0.8052], ["La", 0.478, 0.2674, 0.6309], ["La", 0.669, 0.1717, 0.9349], ["O", 0.9688, 0.6844, 0.847], ["La", 0.2364, 0.3818, 0.7599], ["N", 0.7806, 0.7404, 0.9083], ["La", 0.5028, 0.4535, 0.693], ["La", 0.6335, 0.1781, 0.6908], ["La", 0.0146, 0.1747, 0.931], ["La", 0.2644, 0.1208, 0.8099], ["O", 0.0769, 0.4661, 0.7845], ["O", 0.434, 0.09, 0.7907], ["O", 0.1685, 0.3603, 0.6596], ["La", 0.5035, 0.2131, 0.7522], ["O", 0.3842, 0.8025, 0.8255], ["O", 0.4397, 0.2133, 0.6781], ["O", 0.0071, 0.5959, 0.6685], ["O", 0.54, 0.6694, 0.7129], ["Y", 0.7618, 0.0894, 0.8654], ["La", 0.8001, 0.0885, 0.7489], ["La", 0.9174, 0.4799, 0.7539], ["O", 0.2433, 0.0373, 0.8543], ["O", 0.1337, 0.3842, 0.905], ["La", 0.624, 0.6532, 0.6262], ["O", 0.2686, 0.127, 0.6063], ["N", 0.0093, 0.1804, 0.5951], ["La", 0.4203, 0.7746, 0.723], ["O", 0.0738, 0.032, 0.9046], ["O", 0.1715, 0.984, 0.7293], ["O", 0.8299, 0.3004, 0.8444], ["O", 0.1498, 0.7439, 0.8992], ["La", 0.648, 0.6346, 0.7534], ["O", 0.5904, 0.0108, 0.6591], ["La", 0.9842, 0.9334, 0.8647], ["O", 0.0367, 0.1625, 0.7713], ["O", 0.401, 0.3173, 0.774], ["O", 0.8529, 0.6575, 0.962], ["La", 0.6943, 0.8574, 0.9398]]}, "structure_after_r2scan": {"lattice_angstrom": [[9.567, 5.524, 0.0], [-9.567, 5.524, 0.0], [0.0, 0.0, 49.181]], "sites_fractional": [["Ga", 0.0001, 0.4991, 0.5718], ["Ga", 0.171, 0.8324, 0.5718], ["Ga", 0.0003, 0.0242, 0.5684], ["Ga", 0.1491, 0.3133, 0.5656], ["Ga", 0.3318, 0.6618, 0.5731], ["Ga", 0.3231, 0.1558, 0.5702], ["Ga", 0.4864, 0.4847, 0.5708], ["Ga", 0.669, 0.8401, 0.5717], ["Ga", 0.5, 1.0, 0.5709], ["Ga", 0.6727, 0.3304, 0.5715], ["Ga", 0.834, 0.6697, 0.5727], ["Ga", 0.8574, 0.1714, 0.5678], ["N", 0.1673, 0.6656, 0.5586], ["N", 0.334, 0.9967, 0.5571], ["N", 0.1721, 0.1648, 0.5531], ["N", 0.3233, 0.4914, 0.5582], ["N", 0.4967, 0.8291, 0.5588], ["N", 0.4994, 0.3239, 0.5587], ["N", 0.6598, 0.6619, 0.5603], ["N", 0.8272, 0.9945, 0.5543], ["N", 0.6766, 0.1645, 0.5587], ["N", 0.8349, 0.504, 0.5587], ["N", 0.0018, 0.8431, 0.5605], ["N", 0.0013, 0.3437, 0.5536], ["Ga", 0.1669, 0.6661, 0.5186], ["Ga", 0.3332, 0.9994, 0.5178], ["Ga", 0.1678, 0.1661, 0.5152], ["Ga", 0.3321, 0.4999, 0.518], ["Ga", 0.4994, 0.8326, 0.5187], ["Ga", 0.4998, 0.3315, 0.5184], ["Ga", 0.6661, 0.6665, 0.5191], ["Ga", 0.8321, 0.9988, 0.516], ["Ga", 0.668, 0.1662, 0.5184], ["Ga", 0.834, 0.5007, 0.5186], ["Ga", 0.0006, 0.835, 0.5191], ["Ga", 0.9997, 0.3353, 0.5156], ["N", 0.0, 0.5, 0.5047], ["N", 0.1667, 0.8333, 0.5047], ["N", 0.0, 0.0, 0.5047], ["N", 0.1667, 0.3333, 0.5047], ["N", 0.3333, 0.6667, 0.5047], ["N", 0.3333, 0.1667, 0.5047], ["N", 0.5, 0.5, 0.5047], ["N", 0.6667, 0.8333, 0.5047], ["N", 0.5, 0.0, 0.5047], ["N", 0.6667, 0.3333, 0.5047], ["N", 0.8333, 0.6667, 0.5047], ["N", 0.8333, 0.1667, 0.5047], ["Ga", 0.0, 0.5, 0.4649], ["Ga", 0.1667, 0.8333, 0.4649], ["Ga", 0.0, 0.0, 0.4649], ["Ga", 0.1667, 0.3333, 0.4649], ["Ga", 0.3333, 0.6667, 0.4649], ["Ga", 0.3333, 0.1667, 0.4649], ["Ga", 0.5, 0.5, 0.4649], ["Ga", 0.6667, 0.8333, 0.4649], ["Ga", 0.5, 0.0, 0.4649], ["Ga", 0.6667, 0.3333, 0.4649], ["Ga", 0.8333, 0.6667, 0.4649], ["Ga", 0.8333, 0.1667, 0.4649], ["N", 0.1667, 0.6667, 0.4519], ["N", 0.3333, 1.0, 0.4519], ["N", 0.1667, 0.1667, 0.4519], ["N", 0.3333, 0.5, 0.4519], ["N", 0.5, 0.8333, 0.4519], ["N", 0.5, 0.3333, 0.4519], ["N", 0.6667, 0.6667, 0.4519], ["N", 0.8333, 1.0, 0.4519], ["N", 0.6667, 0.1667, 0.4519], ["N", 0.8333, 0.5, 0.4519], ["N", 0.0, 0.8333, 0.4519], ["N", 1.0, 0.3333, 0.4519], ["Ga", 0.1667, 0.6667, 0.4121], ["Ga", 0.3333, 1.0, 0.4121], ["Ga", 0.1667, 0.1667, 0.4121], ["Ga", 0.3333, 0.5, 0.4121], ["Ga", 0.5, 0.8333, 0.4121], ["Ga", 0.5, 0.3333, 0.4121], ["Ga", 0.6667, 0.6667, 0.4121], ["Ga", 0.8333, 1.0, 0.4121], ["Ga", 0.6667, 0.1667, 0.4121], ["Ga", 0.8333, 0.5, 0.4121], ["Ga", 0.0, 0.8333, 0.4121], ["Ga", 1.0, 0.3333, 0.4121], ["N", 0.0, 0.5, 0.3991], ["N", 0.1667, 0.8333, 0.3991], ["N", 0.0, 0.0, 0.3991], ["N", 0.1667, 0.3333, 0.3991], ["N", 0.3333, 0.6667, 0.3991], ["N", 0.3333, 0.1667, 0.3991], ["N", 0.5, 0.5, 0.3991], ["N", 0.6667, 0.8333, 0.3991], ["N", 0.5, 0.0, 0.3991], ["N", 0.6667, 0.3333, 0.3991], ["N", 0.8333, 0.6667, 0.3991], ["N", 0.8333, 0.1667, 0.3991], ["Ga", 0.0, 0.5, 0.3593], ["Ga", 0.1667, 0.8333, 0.3593], ["Ga", 0.0, 0.0, 0.3593], ["Ga", 0.1667, 0.3333, 0.3593], ["Ga", 0.3333, 0.6667, 0.3593], ["Ga", 0.3333, 0.1667, 0.3593], ["Ga", 0.5, 0.5, 0.3593], ["Ga", 0.6667, 0.8333, 0.3593], ["Ga", 0.5, 0.0, 0.3593], ["Ga", 0.6667, 0.3333, 0.3593], ["Ga", 0.8333, 0.6667, 0.3593], ["Ga", 0.8333, 0.1667, 0.3593], ["N", 0.1667, 0.6667, 0.3462], ["N", 0.3333, 1.0, 0.3462], ["N", 0.1667, 0.1667, 0.3462], ["N", 0.3333, 0.5, 0.3462], ["N", 0.5, 0.8333, 0.3462], ["N", 0.5, 0.3333, 0.3462], ["N", 0.6667, 0.6667, 0.3462], ["N", 0.8333, 1.0, 0.3462], ["N", 0.6667, 0.1667, 0.3462], ["N", 0.8333, 0.5, 0.3462], ["N", 0.0, 0.8333, 0.3462], ["N", 1.0, 0.3333, 0.3462], ["H", 0.3333, 1.0, 0.3255], ["H", 0.1667, 0.1667, 0.3255], ["H", 0.3333, 0.5, 0.3255], ["H", 0.5, 0.8333, 0.3255], ["H", 0.6667, 0.6667, 0.3255], ["H", 0.6667, 0.1667, 0.3255], ["H", 0.8333, 0.5, 0.3255], ["H", 0.0, 0.8333, 0.3255], ["H", 1.0, 0.3333, 0.3255], ["Ga", 0.9993, 0.4999, 0.0062], ["Ga", 0.1709, 0.8375, 0.9987], ["Ga", 0.9905, 0.9935, 0.9982], ["Ga", 0.1726, 0.3321, 0.9993], ["Ga", 0.3283, 0.662, 0.9998], ["Ga", 0.3345, 0.1678, 0.0059], ["Ga", 0.5075, 0.5122, 0.9984], ["Ga", 0.6546, 0.8495, 0.9997], ["Ga", 0.5119, 0.991, 0.9985], ["Ga", 0.6636, 0.3318, 0.9999], ["Ga", 0.8372, 0.671, 0.998], ["Ga", 0.8383, 0.1726, 0.9988], ["N", 0.1645, 0.6689, 0.0133], ["N", 0.3439, 0.0033, 0.0118], ["N", 0.1621, 0.1593, 0.0129], ["N", 0.336, 0.4991, 0.0129], ["N", 0.4862, 0.823, 0.0163], ["N", 0.4999, 0.3397, 0.0129], ["N", 0.6733, 0.6807, 0.0115], ["N", 0.8323, 0.0047, 0.0131], ["N", 0.6691, 0.1682, 0.0128], ["N", 0.8309, 0.5, 0.013], ["N", 0.0036, 0.8352, 0.0124], ["N", 0.0077, 0.3368, 0.0135], ["Ga", 0.1684, 0.6686, 0.0531], ["Ga", 0.3355, 0.9988, 0.0525], ["Ga", 0.164, 0.1651, 0.053], ["Ga", 0.3343, 0.5004, 0.0522], ["Ga", 0.4987, 0.832, 0.0541], ["Ga", 0.5013, 0.3362, 0.053], ["Ga", 0.6679, 0.6698, 0.0516], ["Ga", 0.8329, 0.0002, 0.0523], ["Ga", 0.6669, 0.1663, 0.0522], ["Ga", 0.8317, 0.5005, 0.0531], ["Ga", 0.0003, 0.8337, 0.0519], ["Ga", 0.0007, 0.3321, 0.0532], ["N", 0.0, 0.5, 0.0658], ["N", 0.1667, 0.8333, 0.0658], ["N", 0.0, 0.0, 0.0658], ["N", 0.1667, 0.3333, 0.0658], ["N", 0.3333, 0.6667, 0.0658], ["N", 0.3333, 0.1667, 0.0658], ["N", 0.5, 0.5, 0.0658], ["N", 0.6667, 0.8333, 0.0658], ["N", 0.5, 0.0, 0.0658], ["N", 0.6667, 0.3333, 0.0658], ["N", 0.8333, 0.6667, 0.0658], ["N", 0.8333, 0.1667, 0.0658], ["Ga", 0.0, 0.5, 0.1056], ["Ga", 0.1667, 0.8333, 0.1056], ["Ga", 0.0, 0.0, 0.1056], ["Ga", 0.1667, 0.3333, 0.1056], ["Ga", 0.3333, 0.6667, 0.1056], ["Ga", 0.3333, 0.1667, 0.1056], ["Ga", 0.5, 0.5, 0.1056], ["Ga", 0.6667, 0.8333, 0.1056], ["Ga", 0.5, 0.0, 0.1056], ["Ga", 0.6667, 0.3333, 0.1056], ["Ga", 0.8333, 0.6667, 0.1056], ["Ga", 0.8333, 0.1667, 0.1056], ["N", 0.1667, 0.6667, 0.1186], ["N", 0.3333, 1.0, 0.1186], ["N", 0.1667, 0.1667, 0.1186], ["N", 0.3333, 0.5, 0.1186], ["N", 0.5, 0.8333, 0.1186], ["N", 0.5, 0.3333, 0.1186], ["N", 0.6667, 0.6667, 0.1186], ["N", 0.8333, 1.0, 0.1186], ["N", 0.6667, 0.1667, 0.1186], ["N", 0.8333, 0.5, 0.1186], ["N", 0.0, 0.8333, 0.1186], ["N", 1.0, 0.3333, 0.1186], ["Ga", 0.1667, 0.6667, 0.1584], ["Ga", 0.3333, 1.0, 0.1584], ["Ga", 0.1667, 0.1667, 0.1584], ["Ga", 0.3333, 0.5, 0.1584], ["Ga", 0.5, 0.8333, 0.1584], ["Ga", 0.5, 0.3333, 0.1584], ["Ga", 0.6667, 0.6667, 0.1584], ["Ga", 0.8333, 1.0, 0.1584], ["Ga", 0.6667, 0.1667, 0.1584], ["Ga", 0.8333, 0.5, 0.1584], ["Ga", 0.0, 0.8333, 0.1584], ["Ga", 1.0, 0.3333, 0.1584], ["N", 0.0, 0.5, 0.1714], ["N", 0.1667, 0.8333, 0.1714], ["N", 0.0, 0.0, 0.1714], ["N", 0.1667, 0.3333, 0.1714], ["N", 0.3333, 0.6667, 0.1714], ["N", 0.3333, 0.1667, 0.1714], ["N", 0.5, 0.5, 0.1714], ["N", 0.6667, 0.8333, 0.1714], ["N", 0.5, 0.0, 0.1714], ["N", 0.6667, 0.3333, 0.1714], ["N", 0.8333, 0.6667, 0.1714], ["N", 0.8333, 0.1667, 0.1714], ["Ga", 0.0, 0.5, 0.2112], ["Ga", 0.1667, 0.8333, 0.2112], ["Ga", 0.0, 0.0, 0.2112], ["Ga", 0.1667, 0.3333, 0.2112], ["Ga", 0.3333, 0.6667, 0.2112], ["Ga", 0.3333, 0.1667, 0.2112], ["Ga", 0.5, 0.5, 0.2112], ["Ga", 0.6667, 0.8333, 0.2112], ["Ga", 0.5, 0.0, 0.2112], ["Ga", 0.6667, 0.3333, 0.2112], ["Ga", 0.8333, 0.6667, 0.2112], ["Ga", 0.8333, 0.1667, 0.2112], ["N", 0.1667, 0.6667, 0.2242], ["N", 0.3333, 1.0, 0.2242], ["N", 0.1667, 0.1667, 0.2242], ["N", 0.3333, 0.5, 0.2242], ["N", 0.5, 0.8333, 0.2242], ["N", 0.5, 0.3333, 0.2242], ["N", 0.6667, 0.6667, 0.2242], ["N", 0.8333, 1.0, 0.2242], ["N", 0.6667, 0.1667, 0.2242], ["N", 0.8333, 0.5, 0.2242], ["N", 0.0, 0.8333, 0.2242], ["N", 1.0, 0.3333, 0.2242], ["H", 0.3333, 1.0, 0.245], ["H", 0.1667, 0.1667, 0.245], ["H", 0.3333, 0.5, 0.245], ["H", 0.5, 0.8333, 0.245], ["H", 0.6667, 0.6667, 0.245], ["H", 0.6667, 0.1667, 0.245], ["H", 0.8333, 0.5, 0.245], ["H", 0.0, 0.8333, 0.245], ["H", 1.0, 0.3333, 0.245], ["O", 0.8741, 0.2193, 0.9631], ["Y", 0.8842, 0.6857, 0.8078], ["La", 0.9526, 0.2364, 0.8134], ["O", 0.0805, 0.9181, 0.6662], ["O", 0.2496, 0.3341, 0.7148], ["O", 0.7745, 0.0529, 0.9104], ["La", 0.0137, 0.3991, 0.6903], ["O", 0.4645, 0.4241, 0.9002], ["La", 0.9447, 0.4891, 0.8717], ["O", 0.7321, 0.8488, 0.7634], ["O", 0.7988, 0.2857, 0.6603], ["O", 0.1036, 0.4598, 0.8482], ["O", 0.2175, 0.3235, 0.8151], ["La", 0.7273, 0.1125, 0.6264], ["O", 0.5246, 0.0538, 0.8565], ["O", 0.882, 0.6778, 0.7619], ["O", 0.7044, 0.8817, 0.6085], ["Y", 0.8396, 0.4914, 0.6378], ["N", 0.6347, 0.4874, 0.6534], ["O", 0.5373, 0.5467, 0.9616], ["O", 0.1952, 0.3095, 0.9634], ["O", 0.6059, 0.4095, 0.7269], ["O", 0.4883, 0.3003, 0.8376], ["La", 0.0505, 0.9255, 0.6235], ["La", 0.0285, 0.8334, 0.931], ["N", 0.7161, 0.0753, 0.7981], ["O", 0.1103, 0.5789, 0.7248], ["N", 0.4109, 0.5972, 0.7784], ["O", 0.4555, 0.0487, 0.9149], ["O", 0.8255, 0.2851, 0.7228], ["La", 0.3536, 0.8335, 0.6389], ["O", 0.7143, 0.342, 0.9023], ["Y", 0.6091, 0.191, 0.8176], ["La", 0.6826, 0.5021, 0.9315], ["Y", 0.2471, 0.5669, 0.813], ["O", 0.953, 0.9692, 0.9614], ["O", 0.6887, 0.3472, 0.7822], ["Y", 0.1585, 0.4073, 0.6206], ["O", 0.6835, 0.3169, 0.6088], ["La", 0.2772, 0.8613, 0.857], ["Y", 0.9668, 0.9267, 0.7574], ["O", 0.6436, 0.3255, 0.9634], ["O", 0.9985, 0.4609, 0.6086], ["O", 0.4937, 0.7235, 0.9115], ["La", 0.0983, 0.7638, 0.7], ["La", 0.2065, 0.3351, 0.8654], ["La", 0.595, 0.8331, 0.8076], ["La", 0.4768, 0.2174, 0.882], ["O", 0.1746, 0.8261, 0.6095], ["Y", 0.4653, 0.4486, 0.8118], ["O", 0.3291, 0.6402, 0.6114], ["O", 0.4488, 0.4515, 0.6078], ["O", 0.8403, 0.6775, 0.6109], ["La", 0.5834, 0.654, 0.8744], ["O", 0.9292, 0.039, 0.7207], ["N", 0.5945, 0.9364, 0.9678], ["O", 0.9683, 0.1363, 0.8561], ["O", 0.401, 0.5467, 0.8435], ["La", 0.3464, 0.8216, 0.9317], ["O", 0.0078, 0.9021, 0.8028], ["O", 0.498, 0.0142, 0.6081], ["O", 0.7049, 0.8748, 0.8529], ["O", 0.3089, 0.7955, 0.6859], ["O", 0.5444, 0.0036, 0.7299], ["La", 0.3405, 0.4947, 0.9346], ["O", 0.3022, 0.6425, 0.9633], ["La", 0.1261, 0.1101, 0.697], ["O", 0.1997, 0.8569, 0.9623], ["O", 0.6732, 0.639, 0.8109], ["La", 0.4716, 0.2654, 0.6313], ["La", 0.6718, 0.1646, 0.9378], ["O", 0.9835, 0.6777, 0.8455], ["La", 0.2132, 0.3668, 0.7598], ["N", 0.7911, 0.7316, 0.9042], ["La", 0.4804, 0.4335, 0.6941], ["La", 0.6099, 0.1622, 0.6921], ["La", 0.0141, 0.1757, 0.9322], ["La", 0.2264, 0.1071, 0.8081], ["O", 0.0524, 0.4451, 0.7846], ["O", 0.4076, 0.0798, 0.7937], ["O", 0.1366, 0.3366, 0.6593], ["La", 0.4931, 0.2006, 0.7551], ["O", 0.3556, 0.7813, 0.8237], ["O", 0.4191, 0.2004, 0.6776], ["O", 0.9983, 0.5781, 0.6693], ["O", 0.5185, 0.6478, 0.7151], ["Y", 0.7345, 0.0755, 0.8673], ["La", 0.774, 0.0721, 0.7495], ["La", 0.8947, 0.4682, 0.7552], ["O", 0.2141, 0.034, 0.8536], ["O", 0.1405, 0.3793, 0.9061], ["La", 0.6216, 0.6506, 0.6286], ["O", 0.2631, 0.1255, 0.6061], ["N", 0.0066, 0.1792, 0.5951], ["La", 0.398, 0.7515, 0.726], ["O", 0.0683, 0.0306, 0.9053], ["O", 0.1385, 0.96, 0.7289], ["O", 0.8021, 0.2844, 0.8459], ["O", 0.1601, 0.7518, 0.9], ["La", 0.6213, 0.6122, 0.7552], ["O", 0.5777, 0.9993, 0.6595], ["La", 0.9597, 0.9251, 0.8663], ["O", 0.0264, 0.1409, 0.7741], ["O", 0.3831, 0.3088, 0.7739], ["O", 0.8576, 0.6616, 0.9614], ["La", 0.706, 0.8426, 0.9362]]}, "definitions": "The barrier for holes is the channel's valence edge less the insulator's, and that for electrons is the insulator's conduction edge less the channel's. By our own rule, the glass's valence edge passes over one filled level for every 20 anions, which in oxides usually puts it 0.2 to 0.7 eV under the highest, and with nitrogen can put it further. Its conduction edge passes over up to as many empty levels that are spread over fewer than ten atoms.", "run_times": ["r²SCAN and HSE06 on the channel's crystal (4 atoms): 11 s on 16 vCPUs (Intel Xeon).", "melt, quench and vibrations of the glass with PET-MAD, 6 runs (97 atoms): 1,640 to 1,784 s each on 4 vCPUs (AMD EPYC).", "r²SCAN relaxation of the glass in the DFT code, 6 runs (97 atoms): 188 to 955 s each on 16 vCPUs (AMD EPYC, Intel Xeon).", "levels of the glass in the DFT code, once with HSE06 and twice with dielectric-dependent PBE0, 6 runs (97 atoms): 416 to 800 s each on 16 vCPUs (AMD EPYC, Intel Xeon).", "melt and quench of the insulator on the channel with PET-MAD, 10 runs (274 atoms): 851 to 2,939 s each on 16 vCPUs (AMD EPYC, Intel Xeon).", "r²SCAN relaxation of the stack in the DFT code, 10 runs (364 atoms): 649 to 2,013 s each on 16 vCPUs (AMD EPYC, Intel Xeon)."]}